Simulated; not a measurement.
{"formula": "InGeO3", "space_group": "C2/c", "property": "Seebeck coefficient against doping and temperature", "of": {"carriers": "holes"}, "method": {"name": "Boltzmann equation at a constant relaxation time, on HSE06's bands with spin–orbit coupling, as our own script fitted them to its levels and r²SCAN's", "program": "The DFT code and BoltzTraP2 26.3.1", "known_error": "In our only tests with gaps over 1 eV in r²SCAN, on three oxides and TiCoSb, whose gaps reach 2.2 eV, it fell short of all 14 measured coefficients, typically by a third."}, "notes": ["BoltzTraP2 interpolated the bands from 247 k-points that symmetry leaves distinct, and misses further points near the edges by about 1 meV.", "Each mass is that of one parabolic band with as many holes and the same conductivity or Seebeck coefficient.", "The values without an axis are for grains of all orientations side by side. In so low a symmetry the axes are the conductivity's principal ones, which are found anew at each doping and temperature.", "While one sign of carrier conducts, the coefficient depends on how the relaxation time changes with energy, and not on its length. The second set of values has scattering in proportion to the density of states, which in doped crystals missed measurements by more, nearly always falling short, and sometimes had the wrong sign.", "Doping only moves the Fermi level in the static crystal's bands, which is crude at 10²¹ per cm³. Phonon drag and polarons are left out, and whether the crystal can be so doped or so heated isn't calculated.", "The remaining notes are on the crystal's structure and ground state.", "The gap of an oxide of Zn, Cd, In or tetravalent Sn in r²SCAN is often half the real one."], "caution": "Some of these results are doubtful; see the notes after them.", "values": {"net_doping_per_cm3": [1e+18, 1e+19, 1e+20, 1e+21], "seebeck_coefficient_microvolt_per_K": {"300 K": [626, 428, 240, 102], "600 K": [729, 531, 335, 152], "900 K": [776, 578, 380, 187]}, "seebeck_coefficient_with_scattering_by_density_of_states_microvolt_per_K": {"300 K": [550, 353, 164, 23], "600 K": [654, 456, 262, 94], "900 K": [733, 535, 339, 168]}, "seebeck_coefficient_by_axis_microvolt_per_K": {"best conducting": {"300 K": [625, 427, 238, 94], "600 K": [717, 519, 323, 137], "900 K": [760, 562, 365, 186]}, "second": {"300 K": [623, 426, 239, 117], "600 K": [752, 554, 359, 180], "900 K": [805, 607, 409, 200]}, "third": {"300 K": [630, 433, 244, 99], "600 K": [725, 527, 330, 142], "900 K": [763, 565, 367, 170]}}, "conductivity_over_relaxation_time_1e18_per_ohm_m_s": {"300 K": [0.01, 0.1, 0.99, 7.9], "600 K": [0.0073, 0.073, 0.72, 6.1], "900 K": [0.0056, 0.056, 0.55, 4.9]}, "conductivity_over_relaxation_time_by_axis_1e18_per_ohm_m_s": {"best conducting": {"300 K": [0.015, 0.15, 1.4, 11], "600 K": [0.01, 0.1, 0.98, 8.0], "900 K": [0.0072, 0.071, 0.7, 6.2]}, "second": {"300 K": [0.0083, 0.083, 0.79, 6.3], "600 K": [0.0064, 0.064, 0.63, 5.6], "900 K": [0.0056, 0.056, 0.56, 5.1]}, "third": {"300 K": [0.0076, 0.076, 0.74, 6.2], "600 K": [0.0055, 0.055, 0.54, 4.5], "900 K": [0.004, 0.04, 0.4, 3.4]}}, "fermi_level_below_the_valence_band_top_eV": {"300 K": [-0.12, -0.06, 0.0, 0.1], "600 K": [-0.31, -0.2, -0.07, 0.07], "900 K": [-0.53, -0.35, -0.17, 0.02]}, "conductivity_mass_in_electron_masses": {"300 K": [2.8, 2.8, 2.9, 3.6], "600 K": [3.8, 3.9, 3.9, 4.7], "900 K": [5.0, 5.0, 5.1, 5.8]}, "seebeck_mass_in_electron_masses": {"300 K": [2.8, 2.8, 2.9, 3.7], "600 K": [3.1, 3.1, 3.1, 3.1], "900 K": [3.0, 3.0, 3.0, 2.9]}, "highest_power_factor_over_relaxation_time_1e10_W_per_m_K2_s": {"300 K": 8.3, "600 K": 14, "900 K": 17}, "doping_at_that_power_factor_per_cm3": {"300 K": 8e+20, "600 K": 7e+20, "900 K": 1e+21}, "seebeck_coefficient_at_that_power_factor_microvolt_per_K": {"300 K": 112, "600 K": 175, "900 K": 187}, "gap_of_these_bands_eV": 2.86}, "structure": {"cell": {"a": 10.461, "b": 9.669, "c": 5.635, "beta": 104.34}, "sites": [["In", "4e", 0, 0.1067, 0.25], ["In", "4e", 0, 0.6884, 0.25], ["Ge", "8f", 0.2173, 0.4111, 0.3027], ["O", "8f", 0.1118, 0.0614, 0.6218], ["O", "8f", 0.1491, 0.491, 0.5289], ["O", "8f", 0.1563, 0.2464, 0.2383]], "relaxed_in": "r²SCAN", "starting_structure": "a calculated one from the Open Quantum Materials Database"}, "ground_state": {"method": "r²SCAN", "program": "dft", "energy_above_hull_meV_per_atom": 134, "magnetic_order": "none"}, "notes_on_the_results": {"notes": ["The bands are r²SCAN's, corrected by a fit to HSE06's own levels at 36 k-points. Near the edges the fit misses a point that is left out of it by about 1 meV, on average.", "The bands have a gap of 2.86 eV, against a gap of 2.19 eV in r²SCAN with spin–orbit coupling.", "Within 0.3 eV of their top, the valence bands have maxima at Γ (one valley).", "The highest power factor is sought among the dopings of 10¹⁷ to 10²¹ per cm³ that give the coefficient the carriers' own sign, and leave the Fermi level within 0.5 eV of the gap. At 900 K it is still rising at one of those limits."]}, "run_times": {"this_property": ["r²SCAN+SOC single point with band energies, 7 runs (20 atoms, 36 k-points): from 10 s (bands at 6 k-points) to 59 s (bands at 68 k-points) on 16 vCPUs, summing to 4.4 min.", "Gaussian-process model of a hybrid's correction to the bands, 3 runs: 1 to 2 s each on 4 vCPUs (AMD EPYC), summing to 4 s.", "HSE06+SOC single point with band energies, 3 runs (20 atoms, 12 k-points, light settings): from 2.0 min (bands at 9 k-points) to 4.8 min (bands at 12 k-points) on 16 vCPUs, summing to 11 min.", "BoltzTraP2, band interpolation and Boltzmann transport (20 atoms, 5 bands, 247 irreducible k-points): 4 s on 4 vCPUs (AMD EPYC).", "BoltzTraP2, band interpolation and search for valleys (20 atoms, 5 bands, 247 irreducible k-points): 2 s on 4 vCPUs (AMD EPYC).", "Together these used 4.2 vCPU-hours."]}}